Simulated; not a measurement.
{"material": "amorphous Sc₀.₆Zr₀.₄O₁.₇ on SiGe", "family": "amorphous insulators on silicon, germanium and other cubic channels", "design": {"channel": "SiGe", "host": "Sc", "guest": "Zr", "share": 0.4, "nitrogen": 0}, "what": "band alignment of amorphous Sc₀.₆Zr₀.₄O₁.₇ and SiGe(001), as the mean of 10 stacks", "method": "A stack is periodic, with two abrupt interfaces on SiGe(001), and has no native oxide, interlayer, hydrogen or fixed charge. The insulator has just enough extra anions to take the electrons of the faces' cut bonds. The channel is an unstrained, ordered cell of eight atoms, and not a random alloy. The insulator was melted and quenched between the faces by the learned potential PET-MAD, with every mass set to 25 u, under restraints that keep the channel whole, its back bonds free of anions, the anions apart and the film unpolarised. Then r²SCAN relaxed it for up to about eight steps at one k-point, with the channel's inner planes held, and lined up the two sides by the potentials at their atoms. The insulator's edges are medians over 6 cells of the glass alone, which PET-MAD quenched and r²SCAN relaxed. They are from PBE0 with 1/ε∞ of exact exchange, in one snapshot of PET-MAD's zero-point and 300 K vibrations. The channel's edges are HSE06's at r²SCAN's lattice, with the valence edge raised as spin–orbit coupling raises r²SCAN's. The code is our DFT code, but for the channel's lattice and spin–orbit shift and the glass's ε∞, which are VASP's. The optical permittivity is from r²SCAN in VASP.", "check_against_measurements": {"summary": "This method failed its check, against internal photoemission from one group on 12 channels and photoemission from seven groups on silicon. Between channels, a change in the insulator's conduction edge over the channel's valence edge was 0.68 eV off (root mean square), where 0.5 was allowed and predicting no change gives 0.70. A change of insulator was 0.69 eV off for electrons, against 0.64, and 0.87 for holes, against 0.92. Without silica, both were about twice as far off as predicting no change. Against internal photoemission, the conduction edges of insulators other than silica lay 0.5 eV too low on silicon, on average, and 0.5 eV too high on germanium. Barriers for holes were 0.7 eV too high on average, and Al₂O₃'s and HfO₂'s on silicon 0.9 to 2.3 eV too high. Nine of the alloy channels weren't compared, SiGe among them. The channel's gap, which the barrier for electrons subtracts, is unchecked, as are the density, the permittivity and the bonds.", "properties": {}}, "caveats": ["The potential feels no long-range field, and it sets where the ions near the interface end up, and so the interface's dipole. Melting eight pairs again in r²SCAN moved their mean barriers by up to 0.7 eV, and the standard errors leave that out.", "A stack has a gap if r²SCAN gives it over 0.3 eV at its one k-point. The others are averaged in, and the mean is unsound if they are the majority.", "By our own rule, a cell is partly crystallised if its cations' strongest Bragg peak is over half a perfect crystal's. Glassy ones have 0.15 to 0.4 of it, and some lie between.", "The hybrid's gaps of these glasses can miss those of real films by about 2 eV either way. Silica's is 9.9 eV against a measured 8.9 (Afanas'ev and Stesmans, 2000)."], "percent_of_stacks_with_a_gap": 100.0, "channel_gap_ev": 0.881, "values": {"electron_barrier_ev": 1.908, "hole_barrier_ev": 2.847, "insulator_gap_ev": 5.636, "density_g_cm3": 4.376, "optical_permittivity": 4.329}, "standard_errors_of_sampling": {"electron_barrier_ev": 0.166, "hole_barrier_ev": 0.146, "insulator_gap_ev": 0.097, "density_g_cm3": 0.046, "optical_permittivity": 0.037}, "standard_deviation_between_stacks_ev": 0.453, "with_the_glass_edges_from": {"r2scan": {"electron_barrier_ev": 1.352, "hole_barrier_ev": 2.047}, "hse06": {"electron_barrier_ev": 1.796, "hole_barrier_ev": 2.727}, "dielectric_dependent_pbe0_at_rest": {"electron_barrier_ev": 2.105, "hole_barrier_ev": 3.011}}, "partly_crystallised_but_counted_with_the_rest": {"stacks": "0 of 10", "cells_of_the_glass": "0 of 6"}, "definitions": "The barrier for holes is the channel's valence edge less the insulator's, and that for electrons is the insulator's conduction edge less the channel's. By our own rule, the glass's valence edge passes over one filled level for every 20 anions, which in oxides usually puts it 0.2 to 0.7 eV under the highest, and with nitrogen can put it further. Its conduction edge passes over up to as many empty levels that are spread over fewer than ten atoms.", "run_times": ["r²SCAN and HSE06 on the channel's crystal in our DFT code (8 atoms): 40 s on 16 vCPUs (AMD EPYC).", "melt, quench and vibrations of the glass with PET-MAD, 6 runs (108 atoms): 1,836 to 2,384 s each on 4 vCPUs (AMD EPYC).", "r²SCAN relaxation of the glass in our DFT code, 6 runs (108 atoms): 117 to 609 s each on 16 vCPUs (AMD EPYC, Intel Xeon).", "levels of the glass in our DFT code, once with HSE06 and twice with dielectric-dependent PBE0, 6 runs (108 atoms): 247 to 283 s each on 16 vCPUs (AMD EPYC).", "melt and quench of the insulator on the channel with PET-MAD, 10 runs (220 atoms): 506 to 2,006 s each on 16 vCPUs (AMD EPYC, Intel Xeon).", "r²SCAN relaxation of the stack in our DFT code, 10 runs (220 atoms): 151 to 475 s each on 16 vCPUs (AMD EPYC, Intel Xeon)."]}